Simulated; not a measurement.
{"formula": "CaF2", "space_group": "Fm-3m", "property": "point defect", "of": {"defect": "La on Ca's site"}, "method": {"name": "HSE06 supercell at one k-point, with the atoms relaxed from where r²SCAN left them after a search in PBEsol, and corrected for its size, with r²SCAN's changes of energy in a larger supercell of 117 atoms", "program": "VASP 6.6.1, with our DFT code for the band gap and the permittivities, and pydefect 0.10.1 for the correction", "known_error": "Twenty donors' levels were 0.13 eV from measured ones on average, but the eight deeper than 0.1 eV were 0.3 off and the worst 1.2; those tests had no larger supercell and no relaxation in the hybrid."}, "notes": ["Where La has a partly filled d or f shell, its levels are less sure, since its starting structures and spins are r²SCAN's, and a hybrid too can misplace such a shell.", "Each charge's spin was chosen in PBEsol, at a k-point that splits degenerate levels, so a higher one may be the true one. Only the nearest neighbours are listed, so longer bonds may be left out.", "The remaining notes are on the crystal's structure and ground state.", "The gap of a halide in r²SCAN is typically 25 to 35% too narrow, by our tests."], "caution": "Some of these results are doubtful; see the notes after them.", "structure": {"cell": {"a": 5.44}, "sites": [["Ca", "4a", 0, 0, 0], ["F", "8c", 0.25, 0.25, 0.25]], "relaxed_in": "r²SCAN", "starting_structure": "a measured one from the Crystallography Open Database"}, "values": {"host_band_gap_eV": 9.45, "stable_charges": null, "transition_levels": [{"charges": "+1/0", "above_valence_band_eV": null, "below_conduction_band_eV": null}, {"charges": "0/-1", "above_valence_band_eV": null, "below_conduction_band_eV": null}]}, "ground_state": {"method": "r²SCAN", "program": "our DFT code", "energy_above_hull_meV_per_atom": 0, "magnetic_order": "none"}, "notes_on_the_results": {"notes": ["Charges from +1 to −3 were calculated, in a supercell of 60 atoms whose images lie 10.2 Å apart. There, at one mean-value k-point, away from Γ, VASP relaxed 17 defect structures with PBEsol, and then, with r²SCAN, the best at each charge that the defect held. A relaxation stops, often at its first step in the second functional, once it is predicted to gain under 4 meV more in the first or 8 meV in the second, and that gain is counted. One that runs out of steps may have up to 50 meV left. The size correction (after Kumagai and Oba) uses a static permittivity of 7.2.", "VASP then relaxed the perfect cell and five of the defect's structures in HSE06, on the same lattice. The perfect cell's atoms hardly moved. The valence-band top is the perfect cell's highest level, moved by r²SCAN's step from its k-point to the true top, and the gap of 9.4 eV is HSE06's by our DFT code.", "The study in r²SCAN has these doubts. At a charge of 0 the electron settles on La, whose empty 4f levels r²SCAN puts too low, so that charge's energy and levels aren't settled. At a charge of −1 the electron settles on La, whose empty 4f levels r²SCAN puts too low, so that charge's energy and levels aren't settled. Whether a charge more negative than 0 is stable isn't known, since that turns on an energy that this method can't give. The hybrid started only from its structures, so a level beside a charge of 0 and −1 isn't settled here either.", "With r²SCAN, VASP also relaxed the states that are stable or nearly so in a larger supercell, of 117 atoms whose images lie 12.8 Å apart, and corrected them likewise. That changed their energies by +0.07 eV at +1, 0.00 eV at 0, 0.00 eV at −1 and +0.07 eV at −2. HSE06 wasn't run in that cell, and its energies at those charges are given the same changes.", "As the Fermi level rises through the gap, the defect's charge seems to go from +1 to 0, then −1. (+1/0) isn't settled, and came out 8.60 eV above the valence-band top and 0.85 eV below the conduction-band bottom. (0/−1) isn't settled, and came out 9.20 eV above the valence-band top and 0.25 eV below the conduction-band bottom.", "Counting from the valence-band top, the study from r²SCAN's energies, in the same gap, has (+1/0) at 8.41 eV; (0/−1) at 9.03 eV. Not all of that study's levels are settled.", "At a charge of +1, it has 8 F at 2.38 Å, where Ca had 8 F at 2.36 Å. At a charge of 0, with one unpaired electron and 61% of the atoms' spin on one La, it has 8 F at 2.40 to 2.48 Å, where Ca had 8 F at 2.36 Å. At a charge of −1, with two unpaired electrons and 57% of the atoms' spin on one La, it has 8 F at 2.46 to 2.57 Å, where Ca had 8 F at 2.36 Å.", "The defect's own relaxation in HSE06 gained 0.00 eV at +1, 0.01 eV at 0, 0.02 eV at −1, 0.02 eV at −2 and 0.03 eV at −3.", "The following capture's numbers are only for information, and aren't settled, since its level isn't. At a charge of 0 the defect can capture a hole from the valence-band top, which frees 8.60 eV. The atoms then move, by 2.8 amu^½ Å in mass-weighted distance, and give 1.73 eV to phonons, so the emission peaks at 6.86 eV. Of that relaxation, 0.69 eV is the correction for the cell's size, mostly for the ions' polarisation beyond it. The motion and its forces are only those within the cell. By the forces that set off that motion, the phonons' mean energy is 45 meV, and so the Huang–Rhys factor is 38. That makes the band 0.66 eV wide at half its height in the cold, and 0.79 eV at 300 K. The two states' parabolas cross 6.8 eV up, which is the classical barrier to capture without light. Any error in HSE06's gap passes into these energies.", "HSE06 often makes so wide a gap too narrow, by a few tenths of an eV or, in the widest, by over 2 eV, so levels may lie further from one edge or both than is given, and one just inside the true gap may be missed.", "The remaining notes are on the crystal's structure and ground state.", "Only estimates put some other structures of this formula higher, so one may still be lower. They rest partly on a stored DFT result in our DFT code's r²SCAN+rVV10, shifted by a fit to the scale of our DFT code's r²SCAN, and partly on a structure that a learned potential relaxed, and DFT didn't."]}, "run_times": {"this_property": ["Our DFT code, r²SCAN single point (3 atoms, 6×6×6 k-mesh): 3 s on 4 vCPUs (AMD EPYC).", "Our DFT code, HSE06 single point with band energies (3 atoms, 5×5×5 k-mesh, bands at 3 k-points): 5 s on 16 vCPUs (AMD EPYC).", "Our DFT code, r²SCAN single point with band energies (3 atoms, 432 k-points, bands at 4 k-points): 3 s on 4 vCPUs (AMD EPYC).", "Our DFT code, r²SCAN DFPT Γ-point phonons, permittivity and Born charges with their ground state (3 atoms, 6×6×6 k-mesh, 6×6×6 k-mesh for the density and further k-points of its own for the field's response): 6 s on 4 vCPUs (AMD EPYC).", "pydefect, finite-size charge corrections, 27 runs: 2 to 4 s each on 4 vCPUs, summing to 66 s.", "Its runs, timed or not, include those on the perfect crystal, and the semilocal search for the defect's structures."]}}